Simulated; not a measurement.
{"formula": "Sr4Pd2Ga3", "space_group": "C2/m", "property": "relaxed structure and formation energy", "method": {"name": "r²SCAN", "program": "dft", "known_error": "On alloys and other crystals with few anions or none in our tests, it missed measured formation enthalpies by 0.05 eV per atom and volumes by 1.5% on average. Its competing phases and elements may have used any of our builds. Put on one zero, their energies agreed within 0.13 meV per atom in nine of ten, but about one magnetic run in fifty ended in another state."}, "notes": ["A learned potential took the relaxation's first steps, and DFT finished it. No distortion of lower symmetry was looked for, except any that an order of spins or orbitals brings, so the crystal may be unstable against one.", "The hull is built from a list of measured and predicted phases of these elements, in the same method. Most of those were relaxed by a learned potential and then loosely by DFT, which in a few left the potential's cell as it was.", "In our tests the cohesive energies of 22 transition metals missed by 0.4 eV per atom on average, and a compound carries its elements' errors in proportion.", "The states at the Fermi level are averaged over about 0.1 eV.", "A label such as Sr1 counts that element's sites, in the structure's order.", "The formation energy is relative to fcc Sr (ferromagnetic in r²SCAN, unlike the real metal; the moments lower that metal by about 8 meV per Sr atom), fcc Pd (ferromagnetic in r²SCAN, unlike the real metal; the moments lower that metal by about 10 meV per Pd atom) and α-Ga.", "Our list of phases has no other structure of this formula, so none was compared."], "structure": {"cell": {"a": 16.809, "b": 4.115, "c": 7.591, "beta": 109.32}, "sites": [["Sr", "4i", 0.2314, 0, 0.1899], ["Sr", "4i", 0.4242, 0, 0.6136], ["Pd", "4i", 0.4129, 0, 0.0475], ["Ga", "2a", 0, 0, 0], ["Ga", "4i", 0.0976, 0, 0.7551]], "relaxed_in": "r²SCAN", "before_relaxation": {"source": "a calculated one from the Alexandria database", "space_group": "C2/m", "cell": {"a": 16.808, "b": 4.178, "c": 7.606, "beta": 109.16}, "sites": [["Sr", "4i", 0.2308, 0, 0.1885], ["Sr", "4i", 0.4237, 0, 0.6169], ["Pd", "4i", 0.4126, 0, 0.0497], ["Ga", "2a", 0, 0, 0], ["Ga", "4i", 0.0984, 0, 0.7495]]}}, "values": {"formation_energy_eV_per_atom": -0.534, "energy_above_hull_meV_per_atom": 84, "cohesive_energy_eV_per_atom": 3.19, "band_gap_eV": 0.0, "states_at_fermi_level_per_eV_per_atom": 0.47, "unenhanced_sommerfeld_coefficient_mJ_per_K2_per_mol_of_atoms": 1.11, "density_g_per_cm3": 5.18, "volume_Å3_per_atom": 27.53, "magnetic_order": "none", "dimensions_of_bonding": 3, "is_polar": false, "nearest_neighbours_Å": {"Pd–Ga": 2.59, "Sr–Pd": 3.08}, "neighbours": {"Sr1": "3 Pd (2 at 3.24 and 1 at 3.56 Å), 4 Ga (1 at 3.32, 2 at 3.45 and 1 at 3.67 Å) and 7 Sr at 3.73 to 4.12 Å", "Sr2": "2 Pd at 3.08 and 3.36 Å, 6 Ga (2 at 3.39, 2 at 3.44 and 2 at 3.46 Å) and 4 Sr (1 at 3.52, 1 at 3.73 and 2 at 3.99 Å)", "Pd": "4 Ga (2 at 2.59 and 2 at 2.62 Å), 5 Sr at 3.08 to 3.56 Å and 1 Pd at 3.24 Å", "Ga1": "4 Pd at 2.62 Å, 2 Ga at 2.86 Å and 6 Sr (4 at 3.46 and 2 at 3.67 Å)", "Ga2": "2 Pd at 2.59 Å (105° apart), 1 Ga at 2.86 Å and 7 Sr at 3.32 to 3.45 Å"}, "lowest_mixture_of_other_formulas": [{"formula": "Sr3Pd3Ga2", "space_group": "Pnma", "share_of_atoms": 0.444, "formation_energy_eV_per_atom": -0.717, "structure_is_from": "Alexandria"}, {"formula": "Sr8Ga7", "space_group": "P2_13", "share_of_atoms": 0.417, "formation_energy_eV_per_atom": -0.481, "structure_is_from": "the Materials Project"}, {"formula": "Sr2Pd2Ga", "space_group": "Fdd2", "share_of_atoms": 0.139, "formation_energy_eV_per_atom": -0.71, "structure_is_by_analogy": true}], "energy_above_that_mixture_meV_per_atom": 84}, "notes_on_the_results": {"notes": ["No moments survive from a start with parallel spins."]}, "run_times": {"relaxation_and_ground_state": ["The learned potential PET-MAD, first guess at the structure, which DFT may not use (9 atoms): 14 s on 4 vCPUs (AMD EPYC).", "r²SCAN single point, 2 runs (9 atoms): 12 s (135 k-points, light settings) and 22 s (36 k-points, spin-polarised) on 4 vCPUs (AMD EPYC).", "r²SCAN single point, 2 runs (9 atoms): 9 s (135 k-points, spin-polarised, light settings) and 12 s (405 k-points) on 16 vCPUs (AMD EPYC).", "r²SCAN relaxation, 2 runs (9 atoms): 18 s (160 k-points, 7 steps) and 22 s (405 k-points, 5 steps) on 16 vCPUs (AMD EPYC).", "r²SCAN single point with band energies (9 atoms, 200 k-points, bands at 282 k-points): 16 s on 16 vCPUs (AMD EPYC).", "Together these used 24 vCPU-minutes."]}}